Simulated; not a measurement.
{"formula": "Sr6ScAl(BO3)6", "space_group": "R-3", "property": "point defect", "of": {"defect": "O vacancy", "site": ["O", "18f", 0.0108, 0.2643, 0.1914]}, "method": {"name": "DD-RSH-CAM supercell at one k-point, with the atoms held where r²SCAN left them after a search in PBEsol, and corrected for its size", "program": "VASP 6.6.1, with our DFT code for the band gap and the permittivities, and pydefect 0.10.1 for the correction", "known_error": "Seven anion vacancies' levels were 0.2 eV from measured ones on average."}, "notes": ["The remaining notes are on the crystal's structure and ground state.", "The gap in r²SCAN is typically 20 to 30% too narrow, by our tests."], "caution": "Some of these results are doubtful; see the notes after them.", "values": {"host_band_gap_eV": 9.05, "stable_charges": [2, 0, -1, -2], "transition_levels": [{"charges": "+2/0", "above_valence_band_eV": 5.43, "below_conduction_band_eV": 3.62}, {"charges": "0/-1", "above_valence_band_eV": 7.7, "below_conduction_band_eV": 1.34}, {"charges": "-1/-2", "above_valence_band_eV": 8.13, "below_conduction_band_eV": 0.91}]}, "structure": {"cell": {"a": 12.04, "c": 9.002}, "sites": [["Sr", "18f", 0.0401, 0.4727, 0.305], ["Sc", "3a", 0, 0, 0], ["Al", "3b", 0, 0, 0.5], ["B", "18f", 0.056, 0.1864, 0.2388], ["O", "18f", 0.0108, 0.2643, 0.1914], ["O", "18f", 0.0279, 0.8754, 0.1428], ["O", "18f", 0.0439, 0.1501, 0.3862]], "relaxed_in": "r²SCAN", "starting_structure": "a calculated one from the Materials Cloud three-dimensional crystals database, as copied in the data set Massive Atomic Diversity"}, "ground_state": {"method": "r²SCAN", "program": "our DFT code", "energy_above_hull_meV_per_atom": 0, "magnetic_order": "none"}, "notes_on_the_results": {"notes": ["Charges from +2 to −2 were calculated, in a supercell of 128 atoms whose images lie 12.0 Å apart. There, at one mean-value k-point, away from Γ, VASP relaxed eleven defect structures with PBEsol, and then, with r²SCAN, the best at each charge that the defect held. A relaxation stops, often at its first step in the second functional, once it is predicted to gain under 4 meV more in the first or 8 meV in the second, and that gain is counted. One that runs out of steps may have up to 50 meV left. The size correction (after Kumagai and Oba) uses a static permittivity of 9.9 to 10.5 by axis. Of three sites it is on the one that is lowest at a charge of +2, by 0.08 and 0.39 eV in PBEsol. Its other charges were started only there, and on another site its levels may differ.", "VASP then ran DD-RSH-CAM on five of the defect's structures and on the perfect cell, with the atoms held. Those are the states that were stable in r²SCAN or might become so, and the hybrid hasn't tested any other charge. The valence-band top is the perfect cell's highest level, moved by r²SCAN's step from its k-point to the true top, and the gap of 9.0 eV is DD-RSH-CAM's by our DFT code. DD-RSH-CAM's share of exact exchange falls from 100% at short range to 32% at long range, which is the inverse of the crystal's electronic permittivity, and is half way between at 0.3 Å.", "As the Fermi level rises through the gap, the defect's charge goes from +2 to 0, then −1, then −2. (+2/0) lies 5.43 eV above the valence-band top and 3.62 eV below the conduction-band bottom. It takes more than one electron at once (negative U), and there the charge +1 lies 0.36 eV higher. (0/−1) lies 7.70 eV above the valence-band top and 1.34 eV below the conduction-band bottom. (−1/−2) lies 8.13 eV above the valence-band top and 0.91 eV below the conduction-band bottom.", "Counting from the valence-band top, the study from r²SCAN's energies, in HSE06's gap of 6.9 eV, has (+2/0) at 3.81 eV; (0/−1) at 6.00 eV; (−1/−2) at 6.46 eV. That puts (+2/0) 3.08 eV, (0/−1) 0.90 eV and (−1/−2) 0.43 eV below HSE06's conduction-band bottom.", "At a charge of +2, its nearest B (at first 1.37 Å away) moves about 0.6 Å outwards. At a charge of 0, its nearest B (at first 1.37 Å away) moves about 0.1 Å inwards. At a charge of −1, with one unpaired electron and 55% of the atoms' spin on one B and one Sc, its nearest B (at first 1.37 Å away) moves about 0.1 Å inwards. At a charge of −2, its nearest B (at first 1.37 Å away) moves about 0.05 Å inwards.", "At a charge of 0, DD-RSH-CAM leaves a force of 0.8 eV/Å, net of any in the perfect cell, on an atom, so that state might gain up to some tenths of an eV by relaxing.", "In the study in r²SCAN, the last electron at a charge of −1 and −2 is bound hardly more deeply, if at all, than one that traps itself in the perfect crystal, which gains 1.24 eV with its self-interaction avoided. So it may belong or pass to the host, and those charges may not be stable. In our tests on nine oxides of Zn, Cd or main-group metals, DD-RSH-CAM's gap was always wider than the measured one, by 0.7 eV on average. So this gap may be too wide, and levels may lie nearer one edge or both than is given."]}, "run_times": {"this_property": ["Our DFT code, r²SCAN DFPT permittivity and Born charges with their ground state (32 atoms, 3×3×3 k-mesh, further k-points of its own for the field's response): 11 s on 16 vCPUs (AMD EPYC).", "Our DFT code, RPA@r²SCAN dielectric matrix at one q-point with its ground state (32 atoms, 1 k-point, 1,571 empty bands, 150 eV screening cutoff): 31 s on 16 vCPUs (AMD EPYC).", "Our DFT code, DD-RSH-CAM single point (32 atoms, 3×3×3 k-mesh): 84 s on 16 vCPUs (AMD EPYC).", "Our DFT code, DD-RSH-CAM's screened stand-in single point with band energies (32 atoms, 3×3×3 k-mesh, bands at 4 k-points): 3.0 min on 16 vCPUs (AMD EPYC).", "Our DFT code, r²SCAN single point (32 atoms, 3×3×3 k-mesh): 7 s on 4 vCPUs (Intel Xeon 6975P-C).", "Our DFT code, HSE06 single point with band energies (32 atoms, 3×3×3 k-mesh, bands at 4 k-points): 2.0 min on 16 vCPUs (AMD EPYC).", "Our DFT code, r²SCAN single point with band energies (32 atoms, 4×4×4 k-mesh, bands at 4 k-points): 4 s on 16 vCPUs (AMD EPYC).", "Our DFT code, r²SCAN DFPT Γ-point phonons, permittivity and Born charges with their ground state (32 atoms, 3×3×3 k-mesh, further k-points of its own for the field's response): 55 s on 16 vCPUs (AMD EPYC).", "pydefect, finite-size charge corrections, 18 runs: 2 to 4 s each on 4 vCPUs, summing to 45 s.", "Its runs, timed or not, include those on the perfect crystal, and the semilocal search for the defect's structures."]}}